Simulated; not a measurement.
{"formula": "K3SbI6", "space_group": "P2_1/c", "property": "electric field gradients and quadrupole couplings", "method": {"name": "r²SCAN+rVV10", "program": "dft", "known_error": "In our tests on 74 crystals, 83 quadrupole couplings of various elements lay typically 10% from the measured ones, and within 25% four times in five, though small ones can be far off."}, "notes": ["The gradients are for atoms at rest. Vzz is the tensor's principal value of largest size. A coupling is the size of eQVzz/h, for the isotope's tabulated quadrupole moment Q (Stone, IAEA, INDC(NDS)-0833, 2021). A site's number counts its element's sites in the structure's order.", "Spin–orbit coupling is left out, which can move the gradients at and beside Sb and I. In our tests it moved some heavy elements' by next to nothing, and Bi's in Bi₂Se₃ by over half.", "The remaining notes are on the crystal's structure and ground state.", "The gap of a halide in r²SCAN+rVV10 is typically 25 to 35% too narrow, by our tests.", "With spin–orbit coupling a gap in r²SCAN+rVV10 is usually too narrow, so it needn't be nearer the real one than the gap without."], "caution": "Some of these results are doubtful; see the notes after them.", "values": {"sites": {"K1": {"Vzz_1e21_V_per_m2": 0.51, "asymmetry": 0.07, "isotope": "39K", "quadrupole_coupling_size_MHz": 0.751, "highest_NQR_line_MHz": 0.376}, "K2": {"Vzz_1e21_V_per_m2": -0.87, "asymmetry": 0.95, "isotope": "39K", "quadrupole_coupling_size_MHz": 1.27, "highest_NQR_line_MHz": 0.725}, "Sb": {"Vzz_1e21_V_per_m2": 2.1, "asymmetry": 0.18, "isotope": "121Sb", "quadrupole_coupling_size_MHz": 27.5, "highest_NQR_line_MHz": 8.21}, "I1": {"Vzz_1e21_V_per_m2": 37.4, "asymmetry": 0.03, "Vzz_axis": "towards a neighbouring Sb", "isotope": "127I", "quadrupole_coupling_size_MHz": 622, "highest_NQR_line_MHz": 187}, "I2": {"Vzz_1e21_V_per_m2": 40.5, "asymmetry": 0.14, "Vzz_axis": "towards a neighbouring Sb", "isotope": "127I", "quadrupole_coupling_size_MHz": 673, "highest_NQR_line_MHz": 201}, "I3": {"Vzz_1e21_V_per_m2": 38.3, "asymmetry": 0.19, "Vzz_axis": "towards a neighbouring Sb", "isotope": "127I", "quadrupole_coupling_size_MHz": 638, "highest_NQR_line_MHz": 190}}}, "structure": {"cell": {"a": 7.946, "b": 8.981, "c": 14.108, "beta": 122.83}, "sites": [["K", "2a", 0, 0, 0], ["K", "4e", 0.2005, 0.1089, 0.7501], ["Sb", "2d", 0.5, 0, 0.5], ["I", "4e", 0.1202, 0.1642, 0.4375], ["I", "4e", 0.2829, 0.7032, 0.4301], ["I", "4e", 0.4132, 0.0479, 0.265]], "relaxed_in": "r²SCAN+rVV10", "starting_structure": "a calculated one from the Alexandria database"}, "ground_state": {"method": "r²SCAN+rVV10", "program": "dft", "energy_above_hull_meV_per_atom": 21, "magnetic_order": "none"}, "notes_on_the_results": {"notes": ["By Löwdin's projections, I1's p orbital along the axis of Vzz holds 1.63 electrons, and the two across it 1.93 each on average; I2's p orbital along the axis of Vzz holds 1.63 electrons, and the two across it 1.94 each on average; I3's p orbital along the axis of Vzz holds 1.63 electrons, and the two across it 1.93 each on average. These counts move charge from anions to cations, so they compare only between sites with like neighbours, and to about 0.03 electron. In our tests such counts followed large changes of a gradient, but not always those of about 10%.", "Where the asymmetry is near 1, Vzz's sign and axis say little.", "The remaining notes are on the crystal's structure and ground state.", "Learned potentials relaxed some other structures of this formula and put them higher, and DFT didn't calculate them, so one may still be lower.", "The ground state's band edges weren't searched for again with spin–orbit coupling, so its gap with that may be too wide."]}, "run_times": {"this_property": ["r²SCAN+rVV10 single point with electric field gradients (20 atoms, 60 k-points): 33 s on 16 vCPUs (Intel Xeon).", "r²SCAN+rVV10 single point (20 atoms, 60 k-points): 50 s on 16 vCPUs (Intel Xeon).", "Together these used 22 vCPU-minutes."]}}